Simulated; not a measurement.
{"formula": "V3NiPt4", "space_group": "Pmmm", "property": "magnetic moments under pressure", "method": {"name": "r²SCAN, from cells of slightly less and more volume with the shape and atoms relaxed, at 0 K", "program": "dft", "known_error": "In our tests of r²SCAN on three strongly magnetic metals, the net moment's fall with pressure was within 12% of the measured one in two of them, but three times too small in YFe₂, and in 29 crystals whose d ln m/d ln V was 1 or more, another meta-GGA found no magnetic order in half, and typically differed by a factor of two in the rest."}, "notes": ["r²SCAN can give V, Cr or Mn moments that are too large, or that the real metal lacks, and may then make it far too soft. In one test, on ten metals in which a third or more of the atoms were of those elements and had at least 1 μB, three bulk moduli were 24 to 43% below the measured ones, and the rest within 18%.", "The values leave out spin–orbit coupling.", "The remaining notes are on the crystal's structure and ground state.", "r²SCAN can give a metal moments that are too large, or that the real one lacks, and can choose the wrong order.", "r²SCAN's large moments on V made several metals' volumes over 5% too large in our tests."], "caution": "The crystal's structure or ground state is in some doubt; see the notes after the results.", "structure": {"cell": {"a": 3.835, "b": 3.8, "c": 7.681}, "sites": [["V", "1a", 0, 0, 0], ["V", "2s", 0.5, 0, 0.2531], ["Ni", "1c", 0, 0, 0.5], ["Pt", "1f", 0.5, 0.5, 0], ["Pt", "1h", 0.5, 0.5, 0.5], ["Pt", "2r", 0, 0.5, 0.251]], "relaxed_in": "r²SCAN", "starting_structure": "a calculated one from the Alexandria database"}, "values": {"log_moment_slope_with_log_volume": 3.33, "hydrostatic_bulk_modulus_GPa": 218}, "ground_state": {"method": "r²SCAN", "program": "dft", "energy_above_hull_meV_per_atom": 55, "magnetic_order": "antiferromagnetic"}, "notes_on_the_results": {"notes": ["With 2% less and more volume (steps of 0.02 in ln V), and the shape and atoms relaxed, in the same magnetic order, the pressure changes by +4.58 and −4.13 GPa, which is a bulk modulus of 218 GPa. Each 1% of volume changes a by 0.32%, b by 0.30% and c by 0.38%.", "The integral of the spin density's size, which is 0.65 μB per atom, changes by −6.85% when squeezed and by +6.45% when stretched, so d ln m/d ln V is 3.33.", "The remaining notes are on the crystal's structure and ground state.", "In its magnetic order, a distortion shifts atoms by up to 0.03 Å, which is averaged out in the structure that is given."]}, "run_times": {"this_property": ["r²SCAN relaxation in a fixed cell, 6 runs (16 atoms, 400 k-points, spin-polarised): from 56 s (3 steps) to 4.3 min (4 steps) on 16 vCPUs, summing to 15 min."]}}